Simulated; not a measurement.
{"formula": "PdSeO4", "space_group": "C2/c", "property": "point defect", "of": {"defect": "interstitial Pd"}, "method": {"name": "r²SCAN supercell at one k-point, searched from several starting structures in PBEsol, corrected for its size, and set against HSE06's band edges", "program": "VASP 6.6.1, with our DFT code for the band edges and the permittivity, and pydefect 0.10.1 for the correction", "known_error": "This sort of defect wasn't checked systematically, but donors' levels deeper than 0.1 eV were 0.4 eV from measured ones on average, and anion vacancies' 0.6 eV; formation energies were 0.5 eV off for Schottky and Frenkel pairs, nearly all in halides, and a like calculation of neutral oxygen vacancies was 0.8 eV off."}, "notes": ["Charges from +4 to −2 were calculated, in a supercell of 48 atoms whose images lie 9.9 Å apart. There, at one mean-value k-point, away from Γ, VASP relaxed 13 defect structures with PBEsol, and then, with r²SCAN, the best at each charge that the defect held. A relaxation stops, often at its first step in the second functional, once it is predicted to gain under 4 meV more in the first or 8 meV in the second, and that gain is counted. One that runs out of steps may have up to 50 meV left. The size correction (after Kumagai and Oba) uses a static permittivity of 4.9 to 6.6 by axis.", "Each charge's spin was chosen at a k-point that splits degenerate levels, and in PBEsol unless another came close there, so a higher one may be the true one. Only its likeliest places were calculated, so a lower one may have been missed. Only the nearest neighbours are listed, so longer bonds may be left out.", "The remaining notes are on the crystal's structure and ground state.", "In our tests on compounds of Rh, Ir, Pd, Pt or Au with oxygen or a halogen, the gap in r²SCAN was typically 30 to 50% narrower than HSE06's, which may itself be too wide."], "caution": "Some of these results are doubtful; see the notes after them.", "values": {"stable_charges": null, "transition_levels": null, "formation_energy_with_fermi_level_at_valence_band_top_eV": null, "formation_energy_with_fermi_level_in_mid_gap_eV": null}, "structure": {"cell": {"a": 7.961, "b": 5.883, "c": 7.925, "beta": 96.81}, "sites": [["Pd", "4c", 0.25, 0.25, 0], ["Se", "4e", 0, 0.0712, 0.25], ["O", "8f", 0.0186, 0.2311, 0.0799], ["O", "8f", 0.1766, 0.0809, 0.7827]], "relaxed_in": "r²SCAN", "starting_structure": "a calculated one from the Materials Project"}, "ground_state": {"method": "r²SCAN", "program": "our DFT code", "energy_above_hull_meV_per_atom": 77, "magnetic_order": "none"}, "notes_on_the_results": {"notes": ["The band edges are HSE06's, by our DFT code, 3.3 eV apart. Aligned by the mean electrostatic potential, HSE06's valence-band top lies 0.95 eV below r²SCAN's, and its conduction-band bottom 0.72 eV above r²SCAN's, whose gap is 1.63 eV with the supercell's settings. Unless it is said below, a deep level stays put while those edges move, so its depth changes by that edge's shift.", "The defect's levels aren't settled, since at a charge of 0, −1 and −2 the whole cell rearranged. Started from the same rearrangement, the perfect supercell gains nothing that matters in PBEsol, so the rearrangement is the defect's own, and reaches too far for this cell.", "The study goes on without counting those runs of the defect, so none of the numbers below is settled. That leaves no calculated state at a charge of −1 and −2, though one there may be stable. It may lie far lower, so any formation energy below may be far too high, and any charge beyond those that were calculated is a guess. As the Fermi level rises through the gap, the defect's charge goes from +2 to +1, then 0. (+2/+1) lies 0.38 eV above the valence-band top and 2.92 eV below the conduction-band bottom. (+1/0) lies 1.75 eV above the valence-band top and 1.55 eV below the conduction-band bottom.", "At a charge of +2, it has 4 O at 2.01 to 2.42 Å. At a charge of +1, with one unpaired electron and 81% of the atoms' spin on one Pd, it has 4 O at 2.16 to 2.46 Å. At a charge of 0, it has 3 O at 1.91 to 2.19 Å.", "Formation energy, not settled: 2.80 eV with the Fermi level in mid-gap (0.77 eV at the valence-band top and 2.90 eV at the conduction-band bottom), with a chemical potential, counted from the element at 0 K, of −1.06 eV for Pd, in equilibrium with solid PdO₂ (structure by analogy) and solid Pd₂O₃ from OQMD. By these energies the crystal can't form from O₂ at 1000 K and 1 bar (−1.10 eV for O), so, of the growths that its competing phases allow, the one that needs the least of that gas is taken, whether or not it is the best. These energies put the crystal 77 meV per atom above its competing phases of other formulas, so it is taken as level with them, which narrows the chemical potentials' range or fixes them.", "At a charge of 0 the defect can capture a hole from the valence-band top, which frees 1.75 eV. Its luminescence isn't settled, since its levels aren't, so these numbers are only for information. The atoms then move, by 8.4 amu^½ Å in mass-weighted distance, and give 0.87 eV to phonons, so the emission peaks at 0.88 eV. Of that relaxation, 0.18 eV is the correction for the cell's size, mostly for the ions' polarisation beyond it. The motion and its forces are only those within the cell. By the forces that set off that motion, the phonons' mean energy is 25 meV, and so the Huang–Rhys factor is 35. That makes the band 0.35 eV wide at half its height in the cold, and 0.52 eV at 300 K. The two states' parabolas cross 0.22 eV up, which is the classical barrier to capture without light. Any error in HSE06's gap passes into these energies.", "At a charge of 0, −1 and −2 at least one starting structure didn't settle, or rearranged the whole cell, and is left out. Where Pd has a partly filled d or f shell, its levels are less sure, since r²SCAN misplaces such a shell.", "These further numbers aren't settled. States at a charge of 0, −1 and −2 aren't counted, since the whole cell rearranged. If they are counted, then by r²SCAN's own states, at +2, +1, 0, −1 and −2, (+1/0) lies 1.60 eV below the conduction-band bottom, (0/−2) lies 1.19 eV below the conduction-band bottom and the uncounted state at a charge of −1 misses being stable by 0.30 eV.", "The remaining notes are on the crystal's structure and ground state.", "Learned potentials relaxed some other structures of this formula and put them higher, and DFT didn't calculate them, so one may still be lower."]}, "run_times": {"this_property": ["Our DFT code, r²SCAN single point (12 atoms, 48 k-points): 10 s on 4 vCPUs (Intel Xeon Platinum 8488C).", "Our DFT code, HSE06 single point with band energies (12 atoms, 48 k-points, bands at 6 k-points): 73 s on 16 vCPUs (AMD EPYC).", "Our DFT code, r²SCAN single point with band energies (12 atoms, 108 k-points, bands at 4 k-points): 9 s on 4 vCPUs (AMD EPYC).", "Our DFT code, r²SCAN DFPT Γ-point phonons, permittivity and Born charges with their ground state (12 atoms, 96 k-points, further k-points of its own for the field's response): 41 s on 16 vCPUs (Intel Xeon).", "pydefect, finite-size charge corrections, 18 runs: 2 to 3 s each on 4 vCPUs, summing to 46 s.", "Its runs, timed or not, include those on the perfect crystal, and any on an element, but not those behind its hull of competing phases."]}}